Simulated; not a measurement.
{"property": "segregation of a dopant, solute or vacancy to a planar fault", "host": "Re", "host_structure": "hcp", "fault": "I2 stacking fault on (0 0 0 1)", "guest": "Te on a site of Re", "series": ["Guests on sites of Re at the I2 stacking fault on (0 0 0 1) in hcp Re"], "definition": "A segregation energy is that of the cell with the guest at a site, less that with it at the reference, 12.3 Å from the fault's middle. A negative one means that the fault binds the guest.", "method": "r²SCAN, with plane waves and PAW, in a fixed periodic cell of 144 sites, in which the faults lie 27 Å apart and the guest 9.6 Å from its images. The learned potential PET-MAD, which knows no charge, relaxed 15 starts, with the guest or its neighbours pushed off each site. r²SCAN relaxed every atom, from each ideal site, keeping each start's symmetry. The plane waves faded out smoothly about a cutoff of 420 eV, with Gaussian smearing of 0.2 eV, and energies are taken to zero width. It was relaxed on 4×4×1 k-points, and its energy is on 7×7×2. The DFT code's search for lower electronic states ran on each final structure, on the coarser mesh, and included magnetic ones. PBEsol and RPBE repeated the main sites as single points on r²SCAN's structures, at 330 and 330 eV. The structures were scaled by 0.997 for PBEsol and 1.009 for RPBE, which brings the pure host to that functional's own volume. There is no spin–orbit coupling, and no vibration or temperature. Neighbours are listed out to 3.34 Å, or to 1.22 times the nearest one's distance if that is more.", "known_errors": "No segregation energy has been checked directly. The changes that they imply in an intrinsic fault's energy missed their check against four measured alloys of Cu and Ag, with 5 to 10% of solute: all fell, as measured, but the median error was 75% (8 mJ/m²), and the three of Cu fell too far. Wider or longer cells, or denser k-meshes, moved the energies of ten substitutional solutes in nonmagnetic elemental metals by 0.005 eV (5%) on average, and at most by 0.02. Larger cells weren't tried in compounds. A search with three times the starts and no symmetry changed one of 13 cases drawn at random, none of them an interstitial, by over 0.01 eV. That was Ni in TiN, by 0.06, which can leave its site in several directions. A metal's expansion is an estimate, corrected by the finer mesh's stress and a guessed stiffness, and can differ by 0.05 Å from its relaxed structure's.", "doubts": ["Some of these results are doubtful; see the notes after them."], "segregation_energy_on_the_site_nearest_the_fault's_middle_eV": {"r2SCAN": 0.109, "PBEsol": 0.06, "RPBE": 0.033}, "agreement": "The methods agree on the sign. They span 0.076, or 113% of their mean size.", "lowest_site_near_the_fault": {"height_ang": -3.36, "segregation_energy_eV": {"r2SCAN": -0.058, "PBEsol": -0.102, "RPBE": -0.097}}, "sites": [{"height_ang": -1.11, "segregation_energy_eV": {"r2SCAN": 0.109, "PBEsol": 0.06, "RPBE": 0.033}, "r2SCAN": {"without_the_guest": {"stacking": "cubic", "neighbours_ang": "3 Re at 2.731, 9 Re at 2.759", "bader_charge_e": -0.03}, "neighbours_ang": "1 Re at 2.857, 6 Re at 2.864, 2 Re at 2.872, 3 Re at 2.878", "move_off_the_site_ang": 0.0, "bader_charge_e": -0.15, "segregation_on_the_coarser_mesh_eV": 0.111}}, {"height_ang": -3.36, "segregation_energy_eV": {"r2SCAN": -0.058, "PBEsol": -0.102, "RPBE": -0.097}, "r2SCAN": {"without_the_guest": {"stacking": "hexagonal", "neighbours_ang": "3 Re at 2.728, 9 Re at 2.759", "bader_charge_e": 0.03}, "neighbours_ang": "6 Re at 2.817, 3 Re at 2.848, 3 Re at 2.878", "move_off_the_site_ang": 0.01, "bader_charge_e": -0.14, "segregation_on_the_coarser_mesh_eV": -0.038}}, {"height_ang": -5.58, "segregation_energy_eV": {"r2SCAN": 0.206}, "r2SCAN": {"without_the_guest": {"stacking": "hexagonal", "neighbours_ang": "3 Re at 2.728, 3 Re at 2.749, 6 Re at 2.759", "bader_charge_e": 0.0}, "neighbours_ang": "6 Re at 2.821, 3 Re at 2.826, 3 Re at 2.847", "move_off_the_site_ang": 0.04, "bader_charge_e": -0.17, "segregation_on_the_coarser_mesh_eV": 0.228}}, {"height_ang": -10.04, "segregation_energy_eV": {"r2SCAN": 0.055}, "r2SCAN": {"without_the_guest": {"stacking": "hexagonal", "neighbours_ang": "3 Re at 2.735, 3 Re at 2.747, 6 Re at 2.759", "bader_charge_e": 0.0}, "neighbours_ang": "4 Re at 2.817, 2 Re at 2.822, 3 Re at 2.837, 3 Re at 2.848", "move_off_the_site_ang": 0.02, "bader_charge_e": -0.17, "segregation_on_the_coarser_mesh_eV": 0.072}}, {"height_ang": -12.28, "role": "the reference", "stands_at_eV": 0.0, "r2SCAN": {"without_the_guest": {"stacking": "hexagonal", "neighbours_ang": "3 Re at 2.735, 3 Re at 2.747, 6 Re at 2.759", "bader_charge_e": 0.0}, "neighbours_ang": "4 Re at 2.817, 2 Re at 2.822, 3 Re at 2.838, 3 Re at 2.849", "move_off_the_site_ang": 0.02, "bader_charge_e": -0.17}}], "change_in_the_fault's_energy_for_each_percent_of_those_sites_mJ_per_m2": {"about": "It's an estimate for dilute guests spread at random, with no segregation. One part sums the energies on the 6 atomic planes of Re nearest the fault, and is uncertain by about 8.0, from the reference alone. The other is from the clean fault's energies in the DFT code under biaxial strains of ±2%, as each per cent changes the lattice by +0.118%, taken as alike along all axes.", "r2SCAN": 12.1, "its_parts": {"from_the_sites": 12.5, "from_the_lattice": -0.4}}, "relaxation_volume_at_the_reference_from_the_cell's_pressure_r2SCAN_ang3": 5.2, "clean_fault_r2SCAN": {"energy_mJ_per_m2": 201, "expansion_along_the_normal_ang": 0.01, "volume_for_each_site_ang3": 14.71}, "perfect_crystal_r2SCAN": {"space_group": "P6_3/mmc (194)", "unstrained_cell_to_which_the_indices_refer": {"a_ang": 2.759, "b_ang": 2.759, "c_ang": 4.461, "alpha": 90.0, "beta": 90.0, "gamma": 120.0}, "bulk_modulus_at_fixed_shape_and_sites_GPa": 387}, "structures_r2SCAN": {"about": "The atoms are those nearest the guest, in Å from it, with z along the fault's normal.", "cell_ang": [[8.276, -4.778, 0.0], [0.0, 9.557, 0.0], [-1.379, -0.796, 26.776]], "at_a_height_of_-1.11_ang": ["Te 0.000 0.000 0.000", "Re -1.402 -0.810 -2.354", "Re 0.001 1.622 -2.358", "Re 1.405 -0.810 -2.358", "Re 1.426 -2.484 -0.022", "Re -1.438 2.477 -0.022", "Re 1.434 2.480 -0.025", "Re 2.865 0.002 -0.025", "Re -1.435 -2.488 -0.021", "Re -2.872 0.001 -0.021", "Re -0.003 -1.669 2.343", "Re -1.447 0.832 2.343", "Re 1.444 0.834 2.349", "Re 2.721 -1.572 2.198", "Re -0.001 3.143 2.198", "Re -2.725 -1.573 2.198", "Re 0.000 -3.163 -2.242", "Re -2.739 1.582 -2.242", "Re 2.742 1.583 -2.247", "Re -0.002 -0.001 -4.505", "Re -1.385 -0.799 4.478", "Re -0.006 1.589 4.482", "Re 1.373 -0.800 4.482", "Re 4.130 2.385 0.018", "Re -0.003 -4.777 0.015", "Re -4.138 2.386 0.015", "Re 1.379 -4.014 2.232", "Re -2.786 3.201 2.232", "Re -1.384 -4.016 2.231", "Re -4.170 0.809 2.231"], "at_the_reference": ["Te 0.000 0.000 0.000", "Re -1.384 -2.451 -0.020", "Re -2.815 0.027 -0.020", "Re 1.391 -2.451 -0.020", "Re -1.427 2.430 -0.020", "Re 1.434 2.431 -0.019", "Re 2.822 0.027 -0.019", "Re 1.407 0.812 2.327", "Re -0.002 -1.622 2.328", "Re -1.406 0.810 2.328", "Re 1.400 0.808 -2.344", "Re -0.003 -1.617 -2.346", "Re -1.402 0.806 -2.346", "Re 2.752 -1.591 2.199", "Re -0.002 3.179 2.199", "Re -2.756 -1.591 2.203", "Re 2.753 -1.592 -2.227", "Re -0.002 3.180 -2.227", "Re -2.759 -1.593 -2.230", "Re 0.000 0.000 4.500", "Re 0.001 0.000 -4.549", "Re -4.109 -2.372 -0.011", "Re 0.003 4.751 -0.011", "Re 4.116 -2.373 -0.011", "Re 1.379 -3.996 2.228", "Re -2.771 3.192 2.228", "Re -1.381 -3.997 2.227", "Re -4.152 0.803 2.227", "Re 2.769 3.191 -2.251", "Re 4.148 0.803 -2.251"]}, "notes_on_the_results": {"doubts": ["The two farthest sites differ by 0.055 eV, or 27% of the largest energy near the fault, so the reference is that uncertain."]}, "run_times": ["r²SCAN relaxation of the perfect crystal, in the DFT code (2 atoms): 23 s on 8 vCPUs (AMD EPYC).", "r²SCAN relaxation of a fault, with single points of it and of the perfect crystal, in the DFT code (12 atoms): 305 s on 16 vCPUs (AMD EPYC).", "a search of a guest's sites and forms on the learned potential PET-MAD (144 atoms): 65 s on 16 vCPUs (AMD EPYC).", "r²SCAN runs of the wide cell without a guest, in the DFT code, 2 runs (144 atoms): 213 to 672 s each on 16 vCPUs (AMD EPYC, Intel Xeon 6975P-C).", "r²SCAN relaxation and single point of a guest at one site, in the DFT code, 5 runs (144 atoms): 3,058 to 4,320 s each on 16 vCPUs (AMD EPYC, AMD EPYC 9755, Intel Xeon).", "PBEsol search for the perfect crystal's volume, in the DFT code (2 atoms): 11 s on 8 vCPUs (AMD EPYC).", "PBEsol single points on r²SCAN's structures, in the DFT code, 3 runs (144 atoms): 1,074 to 3,183 s each on 16 vCPUs (AMD EPYC, Intel Xeon).", "RPBE search for the perfect crystal's volume, in the DFT code (2 atoms): 14 s on 8 vCPUs (AMD EPYC).", "RPBE single points on r²SCAN's structures, in the DFT code, 3 runs (144 atoms): 840 to 1,720 s each on 16 vCPUs (AMD EPYC, AMD EPYC 9755, Intel Xeon 6975P-C)."]}